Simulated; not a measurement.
{"formula": "La3Rh8In", "space_group": "R3m", "property": "orbital make-up of the electronic states", "method": {"name": "r²SCAN, with Löwdin's projections of the states", "program": "our DFT code", "known_error": "In our tests on 61 crystals, our DFT code and VASP agreed within 0.05 eV on a centre and 1 point on a share nine times in ten, but another choice of orbitals often changes a share by 10 to 60% of itself, and typically moves a centre by 0.1 eV, or by 0.3 for an early metal's d and 0.7 for a metal's p."}, "notes": ["Our DFT code projects the states on free atoms' orbitals, made orthogonal by Löwdin's method, and our own script averages over energy, so counts and shares are approximate.", "A shell's centre is the mean energy of the middle 80% of its filled states, over all its element's atoms, and its marks are the means around their 10% and 90% points. Its count includes its share of the bonds, so a formally empty shell has one too.", "Energies are from the Fermi level, and states are counted down to −12 eV, or −17 for La 5d, In 5s and In 5p. A shell may have gaps between its marks, so its centre is a mean and needn't be a level. Weight in a distant band can pull a mark far out, and the centre too.", "Densities of states are of both spins, and are converged to about 5%, except beside narrow peaks and in dips. Those at the Fermi level are averaged over about 0.1 eV, so beside a steep edge they take in its tail.", "The rest of the states lies in shells that aren't named, such as most elements' outer s, or in no orbital, as between the atoms. Most metals' empty p shells aren't projected on, so their neighbours' counts and shares take in part of that weight.", "The d shell of La is wide enough to take in part of the neighbours' states, so its weight in the filled states and at the Fermi level can be too high.", "The f shell of La is empty in the free atom, so its count is mixed in from other states, and its weight in the filled states and at the Fermi level depends much on the projection.", "These states are calculated without spin–orbit coupling, which would split In 5p."], "structure": {"cell": {"a": 5.366, "c": 26.389}, "sites": [["La", "3a", 0, 0, 0], ["La", "3a", 0, 0, 0.127], ["La", "3a", 0, 0, 0.5055], ["Rh", "3a", 0, 0, 0.3143], ["Rh", "3a", 0, 0, 0.8146], ["Rh", "9b", 0.1663, 0.8337, 0.8999], ["Rh", "9b", 0.1679, 0.8321, 0.3965], ["In", "3a", 0, 0, 0.6286]], "relaxed_in": "r²SCAN", "starting_structure": "a calculated one from the Alexandria database"}, "values": {"filled_shells": {"La 5d": {"electrons_per_atom": 2.2, "centre_eV": -2.53, "lower_mark_eV": -4.7, "upper_mark_eV": -0.7}, "La 4f": {"electrons_per_atom": 0.2, "centre_eV": -1.72, "lower_mark_eV": -3.6, "upper_mark_eV": -0.4}, "Rh 4d": {"electrons_per_atom": 8.3, "centre_eV": -2.25, "lower_mark_eV": -4.1, "upper_mark_eV": -0.5}, "In 5s": {"electrons_per_atom": 1.2, "centre_eV": -5.73, "lower_mark_eV": -6.9, "upper_mark_eV": -1.1}, "In 5p": {"electrons_per_atom": 1.8, "centre_eV": -3.15, "lower_mark_eV": -6.9, "upper_mark_eV": -1.2}}, "states_at_the_fermi_level_per_eV_per_atom": 0.95, "mean_states_per_eV_per_atom_in_ranges_from_the_fermi_level": {"−1.5 to 0 eV": 1.47, "−0.3 to 0 eV": 1.21, "0 to 0.3 eV": 0.73, "0 to 1.5 eV": 0.55}, "shares_at_the_fermi_level_percent": {"Rh 4d": 71, "La 5d": 13, "In 5s": 4, "La 4f": 2, "In 5p": 2, "the rest": 7}, "states_at_the_fermi_level_per_eV_per_atom_of_its_element": {"La 5d": 0.51, "La 4f": 0.082, "Rh 4d": 1.01, "In 5s": 0.5, "In 5p": 0.21}}, "ground_state": {"method": "r²SCAN", "program": "our DFT code", "energy_above_hull_meV_per_atom": 52, "magnetic_order": "none"}, "notes_on_the_results": {"notes": ["Within 1.5 eV of the Fermi level the density of states, per eV and atom and averaged over about 0.1 eV, is highest (2.63) at −0.85 eV. It stays above half of that from −1.28 to −0.63 eV. Within 1.5 eV of the Fermi level it is lowest (0.38) at +0.40 eV."]}, "run_times": {"this_property": ["Our DFT code, r²SCAN single point with density of states (12 atoms, 8×8×8 k-mesh, 14×14×14 k-mesh for the density of states): 1.8 min on 16 vCPUs (AMD EPYC)."]}}